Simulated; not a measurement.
{"film": "amorphous In–Ga–Zn oxide (In:Ga:Zn = 2:1:3)", "defect": "one added H", "method": "Plane-wave PAW DFT in VASP 6.6.1, with the potentials In_d, Ga_d_GW, Zn, O and H, at 450 eV, in a periodic amorphous cell of about 72 metal atoms, made self-consistent at the one k-point (¼, ¼, ¼). Each run begins with a rough one in PBEsol, which in a charged cell gives a BRMIX warning, as it starts from neutral atoms. Every run is a single point at a structure that r²SCAN relaxed in our DFT code, in a cell that a learned potential had quenched. A defect's structure is a minimum from a search about one site. It needn't be the lowest there, nor its charge the stable one. The cell has one defect for about 100 O, and a uniform background cancels any charge. Its O are matched to the perfect film's by the least movement, which also names any vacant site, and a distance from the defect is from the nearest of that site and its H. r²SCAN and LAK are meta-GGAs, and HSE06 is a screened hybrid. A shift is a core electron's binding energy, as XPS sees it, less its element's mean in the perfect cell. An initial-state shift has no hole, and is that of the depth of r²SCAN's 1s level, for the metals too. A shift with the hole comes from the cost in total energy of taking an electron from one atom's O 1s, In 3d, Ga 2p or Zn 2p shell and out of the cell, while the valence electrons relax, without spin, and the atoms and the other core electrons are held. That cost less the 1s level's depth is set against its mean over eight O, or two atoms of that metal, drawn at random from the perfect cell, and the difference is added to the initial-state shift. A defect's cell is aligned with the perfect one on the levels of the half of the atoms that lie furthest from the defect. The atoms described are any hydroxyl's O, the nearest metal to any H on metal and, where electrons are trapped, the nearby metal or pair of metals whose spheres gain most s electrons in r²SCAN. Beside an H, those must also match the metals that hold the electrons in our DFT code. If that leaves no O or no metal, the most changed one is added, which is that within 4 Å whose 1s level the defect moves most, up or down. In, Ga and Zn count as bonded to O within 2.65, 2.35 and 2.5 Å, and to H within 2.45, 2.2 and 2.25, and H to O within 1.3.", "film's_making": "The film is modelled by 7 cubic, periodic and stoichiometric cells of 162 atoms, with no surface and no hydrogen of their own. A learned potential cooled each from a melt, at 10 K/ps from 1,900 to 700 K, at no pressure. 3 more of this film's cells were dropped for beginning to crystallise. r²SCAN relaxed the cells to zero pressure, though a cube keeps a shear stress of about 1 GPa, and aged them: it put a vacancy (neutral, and +2) or a proton at each O, or a hydride beside each metal atom, relaxed, undid that and relaxed again, and kept any form that was over 0.04 eV lower with no O–O or metal–metal bond. A wider search can still find lower ones. A sputtered or ALD film isn't made so, and its structure may differ.", "known_errors": "An initial-state shift can have the wrong sign beside a defect: in our first 450 or so defects, r²SCAN's hole added 0.4 to 1.0 eV at a hydroxyl, and took 0.3 to 1.0 eV from a metal with trapped electrons, 0.2 ± 0.1 from a hydride's metal and 0.1 ± 0.2 from an O beside a vacancy. Beside a charged defect that was alone, with no free carriers, the shifts would be roughly 0.2 eV higher for each positive charge and lower for each negative one, which can be 100% of them, and that isn't added. The few drawn atoms leave the zero of the shifts with a hole unsure by about 0.04 eV, or 8% of a shift of 0.5 eV. In five defects' cells, a cutoff of 600 eV or four k-points moved r²SCAN's shifts by at most 0.01 eV, or 2% of their mean size. Between gases, such shifts were within about 5% of those of PySCF with all electrons, though each metal had only two or three gases. No larger cell was tried, and no second code has repeated a film.", "lab_check": "Against hydroxyls' measured O 1s shifts in eight crystalline hydroxides and oxyhydroxides, r²SCAN's were 14% (0.16 eV) off on average, mostly too small, which passes our bar of 25%. LAK's and HSE06's were 12% off. In amorphous InGaZnO₄, ZnGa₂O₄ and ZnAl₂O₄, seven separations of O 1s from a metal's line, less the same in that metal's own oxide, were 92% (0.23 eV) off in r²SCAN, which misses that bar, though the sources themselves scatter by 0.1 to 0.3 eV. The shifts of metal–metal bonds in GaSe and InSe had the right sign and were 33% too small, but are too few for a test. No shift at a vacancy or a hydride was checked.", "series": "XPS shifts: added H atoms in amorphous In–Ga–Zn oxide (In:Ga:Zn = 2:1:3)", "cell": {"name": "cell 7, site 80", "atoms_with_no_defect": "In24 Ga12 Zn36 O90", "side_Å": 12.76, "film's_density_g/cm³": 6.06}, "charge": "−1", "hydrogen_is": "H on metal", "atoms_within_4_Å_of_the_defect_or_described_below,_by_their_numbers_in_this_cell,_xyz_in_Å": "H 162: 0.00 0.00 0.00; Ga 33: -1.07 -0.98 0.57; Zn 65: 1.43 1.15 0.47; O 78: 1.58 1.09 -1.55; O 152: 2.18 -0.50 1.41; O 74: -1.62 1.77 -1.26; O 134: -0.13 2.49 1.11; O 80: -1.66 -0.32 2.18; O 147: 1.03 -2.21 -1.39; O 157: -0.41 -2.68 1.01; O 124: -2.60 -1.28 -0.46; Zn 50: -0.84 1.38 2.67; In 16: 1.89 -2.50 0.37; O 101: -0.77 -0.60 -3.01; In 4: 1.25 -0.93 -2.96; Ga 34: -1.34 3.16 -0.11; In 13: 0.15 2.44 -2.42; Zn 68: -2.17 -1.70 -2.33; Zn 64: 1.71 -1.39 3.12; Zn 69: -3.88 0.06 0.03; O 84: 2.67 2.47 1.39", "about_this_form": ["This form came from a search for H on metal, which usually isn't the lowest at this charge: in r²SCAN a hydroxyl beside a metal–metal bond is often lower.", "The film doesn't go back once this defect is undone, so its changes include a lasting rearrangement."], "atoms": [{"line": "O 1s of atom 147", "is": "the most changed O within 4 Å", "neighbours_(and_how_many_O_each_metal_has)": "Zn at 1.94 Å (5 O), In at 1.98 Å (6 O), In at 2.03 Å (6 O)", "from_the_defect_Å": 2.8, "in_the_perfect_film": "Ga at 1.92 Å (4 O), In at 2.06 Å (5 O), In at 2.08 Å (5 O), Zn at 2.33 Å (5 O)", "moved_from_there_Å": 0.74, "initial-state_shift_in_r²SCAN_eV": -0.75, "of_which_the_change_from_the_perfect_film_eV": -1.16, "shift_with_the_hole_eV": {"r²SCAN": -0.71, "LAK": -0.72, "HSE06": -0.71}}, {"line": "Ga 2p of atom 33", "is": "the nearest metal to an H on metal", "neighbours": "O at 1.84, 1.87 and 1.88 Å; H at 1.55 Å; nearest metal Zn at 3.04 Å", "from_the_defect_Å": 1.55, "in_the_perfect_film": "O at 1.78, 1.84, 1.85 and 1.92 Å; nearest metal Zn at 3.04 Å", "moved_from_there_Å": 0.49, "initial-state_shift_in_r²SCAN_eV": 0.0, "of_which_the_change_from_the_perfect_film_eV": 0.16, "shift_with_the_hole_eV": {"r²SCAN": -0.21, "LAK": -0.24, "HSE06": -0.26}}], "other_atoms_within_4_Å": {"columns": "the atom (and its neighbours), its distance from the defect in Å, its initial-state shift in r²SCAN, and the change in that from the perfect film, in eV", "rows": ["Zn 65 (4 O and 1 H, was 4 O) 1.89 0.35 0.55", "O 78 (In2Zn2) 2.47 0.18 -0.19", "O 152 (InZn3) 2.64 0.15 0.22", "O 74 (InGaZn) 2.71 -0.38 -0.15", "O 134 (InGaZn2, was InGaZn) 2.73 0.25 0.62", "O 80 (Ga2Zn, was GaZn2) 2.76 -0.24 0.21", "O 157 (In2GaZn, was InGaZn) 2.90 0.02 0.30", "O 124 (GaZn2) 2.94 0.10 0.05", "Zn 50 (4 O) 3.12 -0.21 0.16", "In 16 (6 O, was 5 O) 3.15 -0.32 -0.39", "O 101 (In2Zn) 3.16 -0.49 -0.11", "In 4 (6 O, was 5 O) 3.34 0.00 -0.31", "Ga 34 (4 O) 3.43 -0.06 0.11", "In 13 (5 O) 3.44 -0.20 -0.10", "Zn 68 (4 O) 3.61 -0.15 0.02", "Zn 64 (4 O) 3.82 0.15 -0.06", "Zn 69 (3 O) 3.88 0.54 0.02", "O 84 (In2GaZn, was InGaZn) 3.89 0.21 0.20"]}, "initial-state_shifts_in_r²SCAN_of_the_cell's_90_O": {"mean_change_from_the_perfect_film_of_the_10_within_4_Å_eV": 0.0, "greatest_eV": {"here": 0.93, "at_the_same_sites_in_the_perfect_film": 0.89}, "number_over_+0.8_eV": {"here": 1, "at_the_same_sites_in_the_perfect_film": 1}}, "rough_addition_to_the_shifts_beside_the_defect_if_it_were_alone,_with_no_background_or_free_carriers,_as_a_point_charge_in_the_film's_calculated_static_permittivity_eV": -0.18, "mean_seconds_for_one_hole_on_16_vCPUs,_with_the_last_two_starting_from_r²SCAN's_orbitals": {"the start in PBEsol": 278, "r²SCAN": 408, "LAK": 472, "HSE06": 2201}, "run_times": ["r²SCAN ground state, with core levels and field gradients, in VASP, 2 runs (162 to 163 atoms): 465 to 691 s each on 16 vCPUs (Intel Xeon).", "single points with a core hole in r²SCAN, then LAK, then HSE06, in VASP, 2 runs (163 atoms): 2,747 to 3,972 s each on 16 vCPUs (Intel Xeon).", "LAK ground state, with core levels and field gradients, in VASP (163 atoms): 834 s on 16 vCPUs (AMD EPYC).", "HSE06 ground state, with core levels and field gradients, in VASP (163 atoms): 2,658 s on 16 vCPUs (AMD EPYC)."]}